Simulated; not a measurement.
{"series": "A molecule breaks one of a surface atom's bonds (the etchant: HF; the proton's relay: none; the surface: Si(110), with one H on each top Si atom; the site: 1; the bond: to *SiH (a chain bond); the atom's bonds to the solid: 3)", "what_changes": "the atom's end groups", "about": "These values are gathered from the members' own records, and the series may have further members that aren't given here. A pair of members is compared in the methods that have both. The methods disagree on it if two put it in opposite orders, each by more than any stated margin, and it's otherwise too close to tell if one is within that margin. Signs are counted likewise. A percentage is null where the mean size is within the margin. Agreement between methods doesn't show that they're right.", "quantities": [{"quantity": "the barrier from the lowest earlier minimum on the surface to the saddle, in eV", "methods_and_checks": ["Plane-wave PAW DFT on slabs in VASP 6.6.1, with no zero-point terms. A learned potential proposed the structures, r²SCAN+rVV10 converged them, and any other method is a single point on those. Where 17 saddles from the same search were set against experiments, mostly for small molecules on silicon and metals, r²SCAN+rVV10's energy from the gas was off by 0.38 eV on average (70% of their mean size), and too low in 16. Against seven measured activation energies of eliminations from silanes, halodisilanes and germanes in the gas, r²SCAN+rVV10 with zero-point terms was off by 0.18 eV on average (8%), and missed our mark on the changes between like reactions (0.28 eV off, or about 100% of their mean size). On those molecules ωB97M-V (7%) and CCSD(T) (5%) met our marks. The highest step of one atom's removal didn't predict the measured activation energies of eight whole etches of Si and SiO₂, and missed our mark. Three of those, all by halogens or their atoms, had a stage for which no path to a stable product was found, and the other five were off by 0.8 eV on average (about 80%). These checks, and any counts of repeated searches, are from calculations in our DFT code, another code. The quickest 26 of 28 steps that were searched afresh in both codes had the same sort of outcome, though in one a search found only a part of the path. Their r²SCAN+rVV10 barriers and other energies differed by a mean 0.018 eV (under 2%), and by at most 0.05 eV but for two reaction energies (0.13 and 0.28 eV), whose searches probably found different products. The other 2 weren't compared. RPBE has no dispersion term, so can put a state that dispersion binds, as it does a large adsorbed molecule, far too high. The methods' agreement is therefore also counted without it. A value “on a cluster” is a hybrid's on the slab, corrected to the named method on a cluster that is cut from it, and so isn't independent of that hybrid's."], "members": [{"member": "(CH₃)", "r²SCAN+rVV10": 2.02, "CCSD(T) on a cluster": 2.38, "HSE06-D3(BJ)": 2.24, "rev-vdW-DF2": 1.92, "RPBE": 2.17, "ωB97M-V on a cluster": 2.23}, {"member": "(NH₂)", "r²SCAN+rVV10": 1.97, "CCSD(T) on a cluster": 2.31, "HSE06-D3(BJ)": 2.2, "rev-vdW-DF2": 1.93, "RPBE": 2.15, "ωB97M-V on a cluster": 2.17}, {"member": "(OCH₃)", "r²SCAN+rVV10": 1.8, "CCSD(T) on a cluster": 2.15, "HSE06-D3(BJ)": 1.99, "rev-vdW-DF2": 1.7, "RPBE": 1.86, "ωB97M-V on a cluster": 1.98}, {"member": "(OH)", "r²SCAN+rVV10": 1.84, "CCSD(T) on a cluster": 2.2, "HSE06-D3(BJ)": 2.05, "rev-vdW-DF2": 1.76, "RPBE": 1.93, "ωB97M-V on a cluster": 2.06}, {"member": "Br", "note": "Its highest saddle adds the acid across the bond the other way round, and the H and the halogen then change places. ", "r²SCAN+rVV10": 2.04, "HSE06-D3(BJ)": 2.2, "rev-vdW-DF2": 1.95, "RPBE": 2.2}, {"member": "Cl", "r²SCAN+rVV10": 2.12, "CCSD(T) on a cluster": 2.49, "HSE06-D3(BJ)": 2.32, "rev-vdW-DF2": 2.02, "RPBE": 2.3, "ωB97M-V on a cluster": 2.35}, {"member": "F", "r²SCAN+rVV10": 1.81, "CCSD(T) on a cluster": 2.21, "HSE06-D3(BJ)": 2.03, "rev-vdW-DF2": 1.75, "RPBE": 1.94, "ωB97M-V on a cluster": 2.07}, {"member": "H", "r²SCAN+rVV10": 1.9, "CCSD(T) on a cluster": 2.26, "HSE06-D3(BJ)": 2.08, "rev-vdW-DF2": 1.79, "RPBE": 1.97, "ωB97M-V on a cluster": 2.11}], "agreement": {"margin": 0.03, "all methods but CCSD(T) on a cluster and RPBE and ωB97M-V on a cluster": {"on_each_member's_sign": {"agree": 8, "disagree": 0}, "on_each_pair's_order": {"agree": 22, "disagree": 0, "too_close_to_tell": 6}}, "all methods": {"on_each_member's_sign": {"agree": 8, "disagree": 0}, "on_each_pair's_order": {"agree": 21, "disagree": 0, "too_close_to_tell": 7}}, "HSE06-D3(BJ) against r²SCAN+rVV10": {"on_each_member's_sign": {"agree": 8, "disagree": 0}, "on_each_pair's_order": {"agree": 23, "disagree": 0, "too_close_to_tell": 5}, "mean_difference": 0.201, "mean_absolute_difference_as_percent_of_the_mean_size": 10.4, "mean_absolute_difference_in_changes_between_members_as_percent_of_their_mean_size": 19.8}, "rev-vdW-DF2 against r²SCAN+rVV10": {"on_each_member's_sign": {"agree": 8, "disagree": 0}, "on_each_pair's_order": {"agree": 22, "disagree": 0, "too_close_to_tell": 6}, "mean_difference": -0.085, "mean_absolute_difference_as_percent_of_the_mean_size": 4.4, "mean_absolute_difference_in_changes_between_members_as_percent_of_their_mean_size": 19.0}, "RPBE against r²SCAN+rVV10": {"on_each_member's_sign": {"agree": 8, "disagree": 0}, "on_each_pair's_order": {"agree": 23, "disagree": 0, "too_close_to_tell": 5}, "mean_difference": 0.127, "mean_absolute_difference_as_percent_of_the_mean_size": 6.6, "mean_absolute_difference_in_changes_between_members_as_percent_of_their_mean_size": 40.5}, "CCSD(T) on a cluster against r²SCAN+rVV10": {"on_each_member's_sign": {"agree": 7, "disagree": 0}, "on_each_pair's_order": {"agree": 19, "disagree": 0, "too_close_to_tell": 2}, "mean_difference": 0.363, "mean_absolute_difference_as_percent_of_the_mean_size": 18.9, "mean_absolute_difference_in_changes_between_members_as_percent_of_their_mean_size": 14.6}, "ωB97M-V on a cluster against r²SCAN+rVV10": {"on_each_member's_sign": {"agree": 7, "disagree": 0}, "on_each_pair's_order": {"agree": 19, "disagree": 0, "too_close_to_tell": 2}, "mean_difference": 0.216, "mean_absolute_difference_as_percent_of_the_mean_size": 11.2, "mean_absolute_difference_in_changes_between_members_as_percent_of_their_mean_size": 20.5}}}, {"quantity": "the largest rise on the whole way from the reactants to the products, any desorption included, in eV", "methods_and_checks": ["Plane-wave PAW DFT on slabs in VASP 6.6.1, with no zero-point terms. A learned potential proposed the structures, r²SCAN+rVV10 converged them, and any other method is a single point on those. Where 17 saddles from the same search were set against experiments, mostly for small molecules on silicon and metals, r²SCAN+rVV10's energy from the gas was off by 0.38 eV on average (70% of their mean size), and too low in 16. Against seven measured activation energies of eliminations from silanes, halodisilanes and germanes in the gas, r²SCAN+rVV10 with zero-point terms was off by 0.18 eV on average (8%), and missed our mark on the changes between like reactions (0.28 eV off, or about 100% of their mean size). On those molecules ωB97M-V (7%) and CCSD(T) (5%) met our marks. The highest step of one atom's removal didn't predict the measured activation energies of eight whole etches of Si and SiO₂, and missed our mark. Three of those, all by halogens or their atoms, had a stage for which no path to a stable product was found, and the other five were off by 0.8 eV on average (about 80%). These checks, and any counts of repeated searches, are from calculations in our DFT code, another code. The quickest 26 of 28 steps that were searched afresh in both codes had the same sort of outcome, though in one a search found only a part of the path. Their r²SCAN+rVV10 barriers and other energies differed by a mean 0.018 eV (under 2%), and by at most 0.05 eV but for two reaction energies (0.13 and 0.28 eV), whose searches probably found different products. The other 2 weren't compared. RPBE has no dispersion term, so can put a state that dispersion binds, as it does a large adsorbed molecule, far too high. The methods' agreement is therefore also counted without it. A value “on a cluster” is a hybrid's on the slab, corrected to the named method on a cluster that is cut from it, and so isn't independent of that hybrid's."], "members": [{"member": "(CH₃)", "r²SCAN+rVV10": 2.02, "CCSD(T) on a cluster": 2.38, "HSE06-D3(BJ)": 2.24, "rev-vdW-DF2": 1.92, "RPBE": 2.17, "ωB97M-V on a cluster": 2.23}, {"member": "(NH₂)", "r²SCAN+rVV10": 1.97, "CCSD(T) on a cluster": 2.31, "HSE06-D3(BJ)": 2.2, "rev-vdW-DF2": 1.93, "RPBE": 2.15, "ωB97M-V on a cluster": 2.17}, {"member": "(OCH₃)", "r²SCAN+rVV10": 1.8, "CCSD(T) on a cluster": 2.15, "HSE06-D3(BJ)": 1.99, "rev-vdW-DF2": 1.7, "RPBE": 1.86, "ωB97M-V on a cluster": 1.98}, {"member": "(OH)", "r²SCAN+rVV10": 1.84, "CCSD(T) on a cluster": 2.2, "HSE06-D3(BJ)": 2.05, "rev-vdW-DF2": 1.76, "RPBE": 1.93, "ωB97M-V on a cluster": 2.06}, {"member": "Br", "note": "Its highest saddle adds the acid across the bond the other way round, and the H and the halogen then change places. ", "r²SCAN+rVV10": 2.04, "HSE06-D3(BJ)": 2.2, "rev-vdW-DF2": 1.95, "RPBE": 2.2}, {"member": "Cl", "r²SCAN+rVV10": 2.12, "CCSD(T) on a cluster": 2.49, "HSE06-D3(BJ)": 2.32, "rev-vdW-DF2": 2.02, "RPBE": 2.3, "ωB97M-V on a cluster": 2.35}, {"member": "F", "r²SCAN+rVV10": 1.81, "CCSD(T) on a cluster": 2.21, "HSE06-D3(BJ)": 2.03, "rev-vdW-DF2": 1.75, "RPBE": 1.94, "ωB97M-V on a cluster": 2.07}, {"member": "H", "r²SCAN+rVV10": 1.9, "CCSD(T) on a cluster": 2.26, "HSE06-D3(BJ)": 2.08, "rev-vdW-DF2": 1.79, "RPBE": 1.97, "ωB97M-V on a cluster": 2.11}], "agreement": {"margin": 0.03, "all methods but CCSD(T) on a cluster and RPBE and ωB97M-V on a cluster": {"on_each_member's_sign": {"agree": 8, "disagree": 0}, "on_each_pair's_order": {"agree": 22, "disagree": 0, "too_close_to_tell": 6}}, "all methods": {"on_each_member's_sign": {"agree": 8, "disagree": 0}, "on_each_pair's_order": {"agree": 21, "disagree": 0, "too_close_to_tell": 7}}, "HSE06-D3(BJ) against r²SCAN+rVV10": {"on_each_member's_sign": {"agree": 8, "disagree": 0}, "on_each_pair's_order": {"agree": 23, "disagree": 0, "too_close_to_tell": 5}, "mean_difference": 0.201, "mean_absolute_difference_as_percent_of_the_mean_size": 10.4, "mean_absolute_difference_in_changes_between_members_as_percent_of_their_mean_size": 19.8}, "rev-vdW-DF2 against r²SCAN+rVV10": {"on_each_member's_sign": {"agree": 8, "disagree": 0}, "on_each_pair's_order": {"agree": 22, "disagree": 0, "too_close_to_tell": 6}, "mean_difference": -0.085, "mean_absolute_difference_as_percent_of_the_mean_size": 4.4, "mean_absolute_difference_in_changes_between_members_as_percent_of_their_mean_size": 19.0}, "RPBE against r²SCAN+rVV10": {"on_each_member's_sign": {"agree": 8, "disagree": 0}, "on_each_pair's_order": {"agree": 23, "disagree": 0, "too_close_to_tell": 5}, "mean_difference": 0.127, "mean_absolute_difference_as_percent_of_the_mean_size": 6.6, "mean_absolute_difference_in_changes_between_members_as_percent_of_their_mean_size": 40.5}, "CCSD(T) on a cluster against r²SCAN+rVV10": {"on_each_member's_sign": {"agree": 7, "disagree": 0}, "on_each_pair's_order": {"agree": 19, "disagree": 0, "too_close_to_tell": 2}, "mean_difference": 0.363, "mean_absolute_difference_as_percent_of_the_mean_size": 18.9, "mean_absolute_difference_in_changes_between_members_as_percent_of_their_mean_size": 14.6}, "ωB97M-V on a cluster against r²SCAN+rVV10": {"on_each_member's_sign": {"agree": 7, "disagree": 0}, "on_each_pair's_order": {"agree": 19, "disagree": 0, "too_close_to_tell": 2}, "mean_difference": 0.216, "mean_absolute_difference_as_percent_of_the_mean_size": 11.2, "mean_absolute_difference_in_changes_between_members_as_percent_of_their_mean_size": 20.5}}}, {"quantity": "the saddle's energy from the gas, in eV", "methods_and_checks": ["Plane-wave PAW DFT on slabs in VASP 6.6.1, with no zero-point terms. A learned potential proposed the structures, r²SCAN+rVV10 converged them, and any other method is a single point on those. Where 17 saddles from the same search were set against experiments, mostly for small molecules on silicon and metals, r²SCAN+rVV10's energy from the gas was off by 0.38 eV on average (70% of their mean size), and too low in 16. Against seven measured activation energies of eliminations from silanes, halodisilanes and germanes in the gas, r²SCAN+rVV10 with zero-point terms was off by 0.18 eV on average (8%), and missed our mark on the changes between like reactions (0.28 eV off, or about 100% of their mean size). On those molecules ωB97M-V (7%) and CCSD(T) (5%) met our marks. The highest step of one atom's removal didn't predict the measured activation energies of eight whole etches of Si and SiO₂, and missed our mark. Three of those, all by halogens or their atoms, had a stage for which no path to a stable product was found, and the other five were off by 0.8 eV on average (about 80%). These checks, and any counts of repeated searches, are from calculations in our DFT code, another code. The quickest 26 of 28 steps that were searched afresh in both codes had the same sort of outcome, though in one a search found only a part of the path. Their r²SCAN+rVV10 barriers and other energies differed by a mean 0.018 eV (under 2%), and by at most 0.05 eV but for two reaction energies (0.13 and 0.28 eV), whose searches probably found different products. The other 2 weren't compared. RPBE has no dispersion term, so can put a state that dispersion binds, as it does a large adsorbed molecule, far too high. The methods' agreement is therefore also counted without it. A value “on a cluster” is a hybrid's on the slab, corrected to the named method on a cluster that is cut from it, and so isn't independent of that hybrid's."], "members": [{"member": "(CH₃)", "r²SCAN+rVV10": 1.82, "CCSD(T) on a cluster": 2.25, "HSE06-D3(BJ)": 2.07, "rev-vdW-DF2": 1.75, "RPBE": 2.15, "ωB97M-V on a cluster": 2.08}, {"member": "(NH₂)", "r²SCAN+rVV10": 1.45, "CCSD(T) on a cluster": 1.87, "HSE06-D3(BJ)": 1.69, "rev-vdW-DF2": 1.41, "RPBE": 1.81, "ωB97M-V on a cluster": 1.7}, {"member": "(OCH₃)", "r²SCAN+rVV10": 1.42, "CCSD(T) on a cluster": 1.87, "HSE06-D3(BJ)": 1.68, "rev-vdW-DF2": 1.38, "RPBE": 1.81, "ωB97M-V on a cluster": 1.69}, {"member": "(OH)", "r²SCAN+rVV10": 1.39, "CCSD(T) on a cluster": 1.81, "HSE06-D3(BJ)": 1.63, "rev-vdW-DF2": 1.33, "RPBE": 1.71, "ωB97M-V on a cluster": 1.64}, {"member": "Br", "note": "Its highest saddle adds the acid across the bond the other way round, and the H and the halogen then change places. ", "r²SCAN+rVV10": 1.8, "HSE06-D3(BJ)": 1.98, "rev-vdW-DF2": 1.72, "RPBE": 2.12}, {"member": "Cl", "r²SCAN+rVV10": 1.88, "CCSD(T) on a cluster": 2.31, "HSE06-D3(BJ)": 2.11, "rev-vdW-DF2": 1.8, "RPBE": 2.22, "ωB97M-V on a cluster": 2.14}, {"member": "F", "r²SCAN+rVV10": 1.51, "CCSD(T) on a cluster": 1.97, "HSE06-D3(BJ)": 1.76, "rev-vdW-DF2": 1.48, "RPBE": 1.85, "ωB97M-V on a cluster": 1.8}, {"member": "H", "r²SCAN+rVV10": 1.74, "CCSD(T) on a cluster": 2.16, "HSE06-D3(BJ)": 1.94, "rev-vdW-DF2": 1.65, "RPBE": 1.97, "ωB97M-V on a cluster": 1.98}], "agreement": {"margin": 0.03, "all methods but CCSD(T) on a cluster and RPBE and ωB97M-V on a cluster": {"on_each_member's_sign": {"agree": 8, "disagree": 0}, "on_each_pair's_order": {"agree": 25, "disagree": 0, "too_close_to_tell": 3}}, "all methods": {"on_each_member's_sign": {"agree": 8, "disagree": 0}, "on_each_pair's_order": {"agree": 25, "disagree": 0, "too_close_to_tell": 3}}, "HSE06-D3(BJ) against r²SCAN+rVV10": {"on_each_member's_sign": {"agree": 8, "disagree": 0}, "on_each_pair's_order": {"agree": 25, "disagree": 0, "too_close_to_tell": 3}, "mean_difference": 0.231, "mean_absolute_difference_as_percent_of_the_mean_size": 14.2, "mean_absolute_difference_in_changes_between_members_as_percent_of_their_mean_size": 13.0}, "rev-vdW-DF2 against r²SCAN+rVV10": {"on_each_member's_sign": {"agree": 8, "disagree": 0}, "on_each_pair's_order": {"agree": 25, "disagree": 0, "too_close_to_tell": 3}, "mean_difference": -0.0612, "mean_absolute_difference_as_percent_of_the_mean_size": 3.8, "mean_absolute_difference_in_changes_between_members_as_percent_of_their_mean_size": 11.2}, "RPBE against r²SCAN+rVV10": {"on_each_member's_sign": {"agree": 8, "disagree": 0}, "on_each_pair's_order": {"agree": 25, "disagree": 0, "too_close_to_tell": 3}, "mean_difference": 0.329, "mean_absolute_difference_as_percent_of_the_mean_size": 20.2, "mean_absolute_difference_in_changes_between_members_as_percent_of_their_mean_size": 20.7}, "CCSD(T) on a cluster against r²SCAN+rVV10": {"on_each_member's_sign": {"agree": 7, "disagree": 0}, "on_each_pair's_order": {"agree": 19, "disagree": 0, "too_close_to_tell": 2}, "mean_difference": 0.433, "mean_absolute_difference_as_percent_of_the_mean_size": 27.0, "mean_absolute_difference_in_changes_between_members_as_percent_of_their_mean_size": 7.4}, "ωB97M-V on a cluster against r²SCAN+rVV10": {"on_each_member's_sign": {"agree": 7, "disagree": 0}, "on_each_pair's_order": {"agree": 19, "disagree": 0, "too_close_to_tell": 2}, "mean_difference": 0.26, "mean_absolute_difference_as_percent_of_the_mean_size": 16.2, "mean_absolute_difference_in_changes_between_members_as_percent_of_their_mean_size": 7.8}}}, {"quantity": "the adsorption energy, in eV", "methods_and_checks": ["Plane-wave PAW DFT on slabs in VASP 6.6.1, with no zero-point terms. A learned potential proposed the structures, r²SCAN+rVV10 converged them, and any other method is a single point on those. Where 17 saddles from the same search were set against experiments, mostly for small molecules on silicon and metals, r²SCAN+rVV10's energy from the gas was off by 0.38 eV on average (70% of their mean size), and too low in 16. Against seven measured activation energies of eliminations from silanes, halodisilanes and germanes in the gas, r²SCAN+rVV10 with zero-point terms was off by 0.18 eV on average (8%), and missed our mark on the changes between like reactions (0.28 eV off, or about 100% of their mean size). On those molecules ωB97M-V (7%) and CCSD(T) (5%) met our marks. The highest step of one atom's removal didn't predict the measured activation energies of eight whole etches of Si and SiO₂, and missed our mark. Three of those, all by halogens or their atoms, had a stage for which no path to a stable product was found, and the other five were off by 0.8 eV on average (about 80%). These checks, and any counts of repeated searches, are from calculations in our DFT code, another code. The quickest 26 of 28 steps that were searched afresh in both codes had the same sort of outcome, though in one a search found only a part of the path. Their r²SCAN+rVV10 barriers and other energies differed by a mean 0.018 eV (under 2%), and by at most 0.05 eV but for two reaction energies (0.13 and 0.28 eV), whose searches probably found different products. The other 2 weren't compared. RPBE has no dispersion term, so can put a state that dispersion binds, as it does a large adsorbed molecule, far too high. The methods' agreement is therefore also counted without it. A value “on a cluster” is a hybrid's on the slab, corrected to the named method on a cluster that is cut from it, and so isn't independent of that hybrid's."], "members": [{"member": "(CH₃)", "r²SCAN+rVV10": -0.19, "CCSD(T) on a cluster": -0.13, "HSE06-D3(BJ)": -0.17, "rev-vdW-DF2": -0.18, "RPBE": -0.02, "ωB97M-V on a cluster": -0.15}, {"member": "(NH₂)", "r²SCAN+rVV10": -0.53, "CCSD(T) on a cluster": -0.44, "HSE06-D3(BJ)": -0.51, "rev-vdW-DF2": -0.52, "RPBE": -0.34, "ωB97M-V on a cluster": -0.47}, {"member": "(OCH₃)", "r²SCAN+rVV10": -0.38, "CCSD(T) on a cluster": -0.28, "HSE06-D3(BJ)": -0.32, "rev-vdW-DF2": -0.32, "RPBE": -0.04, "ωB97M-V on a cluster": -0.29}, {"member": "(OH)", "r²SCAN+rVV10": -0.45, "CCSD(T) on a cluster": -0.39, "HSE06-D3(BJ)": -0.43, "rev-vdW-DF2": -0.43, "RPBE": -0.22, "ωB97M-V on a cluster": -0.42}, {"member": "Br", "r²SCAN+rVV10": -0.24, "HSE06-D3(BJ)": -0.22, "rev-vdW-DF2": -0.23, "RPBE": -0.08}, {"member": "Cl", "r²SCAN+rVV10": -0.24, "CCSD(T) on a cluster": -0.17, "HSE06-D3(BJ)": -0.21, "rev-vdW-DF2": -0.22, "RPBE": -0.07, "ωB97M-V on a cluster": -0.21}, {"member": "F", "r²SCAN+rVV10": -0.3, "CCSD(T) on a cluster": -0.25, "HSE06-D3(BJ)": -0.26, "rev-vdW-DF2": -0.28, "RPBE": -0.09, "ωB97M-V on a cluster": -0.27}, {"member": "H", "r²SCAN+rVV10": -0.16, "CCSD(T) on a cluster": -0.1, "HSE06-D3(BJ)": -0.14, "rev-vdW-DF2": -0.14, "RPBE": 0.0, "ωB97M-V on a cluster": -0.13}], "agreement": {"margin": 0.03, "all methods but CCSD(T) on a cluster and RPBE and ωB97M-V on a cluster": {"on_each_member's_sign": {"agree": 8, "disagree": 0}, "on_each_pair's_order": {"agree": 26, "disagree": 0, "too_close_to_tell": 2}}, "all methods": {"on_each_member's_sign": {"agree": 6, "disagree": 0, "too_close_to_tell": 2}, "on_each_pair's_order": {"agree": 20, "disagree": 2, "too_close_to_tell": 6}}, "HSE06-D3(BJ) against r²SCAN+rVV10": {"on_each_member's_sign": {"agree": 8, "disagree": 0}, "on_each_pair's_order": {"agree": 26, "disagree": 0, "too_close_to_tell": 2}, "mean_difference": 0.0287, "mean_absolute_difference_as_percent_of_the_mean_size": 9.2, "mean_absolute_difference_in_changes_between_members_as_percent_of_their_mean_size": 9.4}, "rev-vdW-DF2 against r²SCAN+rVV10": {"on_each_member's_sign": {"agree": 8, "disagree": 0}, "on_each_pair's_order": {"agree": 26, "disagree": 0, "too_close_to_tell": 2}, "mean_difference": 0.0212, "mean_absolute_difference_as_percent_of_the_mean_size": 6.8, "mean_absolute_difference_in_changes_between_members_as_percent_of_their_mean_size": 9.8}, "RPBE against r²SCAN+rVV10": {"on_each_member's_sign": {"agree": 6, "disagree": 0, "too_close_to_tell": 2}, "on_each_pair's_order": {"agree": 20, "disagree": 2, "too_close_to_tell": 6}, "mean_difference": 0.204, "mean_absolute_difference_as_percent_of_the_mean_size": 65.5, "mean_absolute_difference_in_changes_between_members_as_percent_of_their_mean_size": 40.0}, "CCSD(T) on a cluster against r²SCAN+rVV10": {"on_each_member's_sign": {"agree": 7, "disagree": 0}, "on_each_pair's_order": {"agree": 19, "disagree": 0, "too_close_to_tell": 2}, "mean_difference": 0.07, "mean_absolute_difference_as_percent_of_the_mean_size": 21.8, "mean_absolute_difference_in_changes_between_members_as_percent_of_their_mean_size": 12.4}, "ωB97M-V on a cluster against r²SCAN+rVV10": {"on_each_member's_sign": {"agree": 7, "disagree": 0}, "on_each_pair's_order": {"agree": 19, "disagree": 0, "too_close_to_tell": 2}, "mean_difference": 0.0443, "mean_absolute_difference_as_percent_of_the_mean_size": 13.8, "mean_absolute_difference_in_changes_between_members_as_percent_of_their_mean_size": 14.1}}}, {"quantity": "the reaction energy, in eV", "methods_and_checks": ["Plane-wave PAW DFT on slabs in VASP 6.6.1, with no zero-point terms. A learned potential proposed the structures, r²SCAN+rVV10 converged them, and any other method is a single point on those. Where 17 saddles from the same search were set against experiments, mostly for small molecules on silicon and metals, r²SCAN+rVV10's energy from the gas was off by 0.38 eV on average (70% of their mean size), and too low in 16. Against seven measured activation energies of eliminations from silanes, halodisilanes and germanes in the gas, r²SCAN+rVV10 with zero-point terms was off by 0.18 eV on average (8%), and missed our mark on the changes between like reactions (0.28 eV off, or about 100% of their mean size). On those molecules ωB97M-V (7%) and CCSD(T) (5%) met our marks. The highest step of one atom's removal didn't predict the measured activation energies of eight whole etches of Si and SiO₂, and missed our mark. Three of those, all by halogens or their atoms, had a stage for which no path to a stable product was found, and the other five were off by 0.8 eV on average (about 80%). These checks, and any counts of repeated searches, are from calculations in our DFT code, another code. The quickest 26 of 28 steps that were searched afresh in both codes had the same sort of outcome, though in one a search found only a part of the path. Their r²SCAN+rVV10 barriers and other energies differed by a mean 0.018 eV (under 2%), and by at most 0.05 eV but for two reaction energies (0.13 and 0.28 eV), whose searches probably found different products. The other 2 weren't compared. RPBE has no dispersion term, so can put a state that dispersion binds, as it does a large adsorbed molecule, far too high. The methods' agreement is therefore also counted without it. A value “on a cluster” is a hybrid's on the slab, corrected to the named method on a cluster that is cut from it, and so isn't independent of that hybrid's."], "members": [{"member": "(CH₃)", "note": "It's to the lowest product found, which is at another bond or site than the path. The path's own is +0.19 eV in r²SCAN+rVV10. ", "r²SCAN+rVV10": -0.14, "HSE06-D3(BJ)": 0.06, "rev-vdW-DF2": -0.04, "RPBE": 0.49}, {"member": "(NH₂)", "note": "It's to the lowest product found. The path's own is -0.13 eV in r²SCAN+rVV10. ", "r²SCAN+rVV10": -0.32, "HSE06-D3(BJ)": -0.12, "rev-vdW-DF2": -0.19, "RPBE": 0.33}, {"member": "(OCH₃)", "note": "It's to the lowest product found. The path's own is -0.29 eV in r²SCAN+rVV10. ", "r²SCAN+rVV10": -0.42, "HSE06-D3(BJ)": -0.24, "rev-vdW-DF2": -0.28, "RPBE": 0.26}, {"member": "(OH)", "note": "It's to the lowest product found. The path's own is -0.27 eV in r²SCAN+rVV10. ", "r²SCAN+rVV10": -0.43, "HSE06-D3(BJ)": -0.25, "rev-vdW-DF2": -0.3, "RPBE": 0.23}, {"member": "Br", "note": "It's to the lowest product found. The path's own is +0.32 eV in r²SCAN+rVV10. ", "r²SCAN+rVV10": -0.05, "HSE06-D3(BJ)": 0.14, "rev-vdW-DF2": 0.05, "RPBE": 0.54}, {"member": "Cl", "note": "It's to the lowest product found. The path's own is +0.19 eV in r²SCAN+rVV10. ", "r²SCAN+rVV10": -0.12, "HSE06-D3(BJ)": 0.07, "rev-vdW-DF2": -0.01, "RPBE": 0.49}, {"member": "F", "r²SCAN+rVV10": -0.42, "CCSD(T) on a cluster": -0.33, "HSE06-D3(BJ)": -0.23, "rev-vdW-DF2": -0.27, "RPBE": 0.25, "ωB97M-V on a cluster": -0.43}, {"member": "H", "r²SCAN+rVV10": -0.22, "CCSD(T) on a cluster": -0.19, "HSE06-D3(BJ)": -0.07, "rev-vdW-DF2": -0.14, "RPBE": 0.31, "ωB97M-V on a cluster": -0.31}], "agreement": {"margin": 0.03, "all methods but RPBE and CCSD(T) on a cluster and ωB97M-V on a cluster": {"on_each_member's_sign": {"agree": 5, "disagree": 3}, "on_each_pair's_order": {"agree": 24, "disagree": 0, "too_close_to_tell": 4}}, "all methods": {"on_each_member's_sign": {"agree": 0, "disagree": 8}, "on_each_pair's_order": {"agree": 23, "disagree": 0, "too_close_to_tell": 5}}, "HSE06-D3(BJ) against r²SCAN+rVV10": {"on_each_member's_sign": {"agree": 5, "disagree": 3}, "on_each_pair's_order": {"agree": 24, "disagree": 0, "too_close_to_tell": 4}, "mean_difference": 0.185, "mean_absolute_difference_as_percent_of_the_mean_size": 69.8, "mean_absolute_difference_in_changes_between_members_as_percent_of_their_mean_size": 9.4}, "rev-vdW-DF2 against r²SCAN+rVV10": {"on_each_member's_sign": {"agree": 6, "disagree": 1, "too_close_to_tell": 1}, "on_each_pair's_order": {"agree": 24, "disagree": 0, "too_close_to_tell": 4}, "mean_difference": 0.117, "mean_absolute_difference_as_percent_of_the_mean_size": 44.3, "mean_absolute_difference_in_changes_between_members_as_percent_of_their_mean_size": 15.7}, "RPBE against r²SCAN+rVV10": {"on_each_member's_sign": {"agree": 0, "disagree": 8}, "on_each_pair's_order": {"agree": 23, "disagree": 0, "too_close_to_tell": 5}, "mean_difference": 0.627, "mean_absolute_difference_as_percent_of_the_mean_size": 236.8, "mean_absolute_difference_in_changes_between_members_as_percent_of_their_mean_size": 31.8}, "CCSD(T) on a cluster against r²SCAN+rVV10": {"on_each_member's_sign": {"agree": 2, "disagree": 0}, "on_each_pair's_order": {"agree": 1, "disagree": 0}, "mean_difference": 0.06, "mean_absolute_difference_as_percent_of_the_mean_size": 18.7, "mean_absolute_difference_in_changes_between_members_as_percent_of_their_mean_size": 30.0}, "ωB97M-V on a cluster against r²SCAN+rVV10": {"on_each_member's_sign": {"agree": 2, "disagree": 0}, "on_each_pair's_order": {"agree": 1, "disagree": 0}, "mean_difference": -0.05, "mean_absolute_difference_as_percent_of_the_mean_size": 15.6, "mean_absolute_difference_in_changes_between_members_as_percent_of_their_mean_size": 40.0}}}]}